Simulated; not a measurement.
{"formula": "ScZr2TaO", "space_group": "P4/mmm", "property": "Bader charges", "method": {"name": "r²SCAN, with Bader's analysis of the density", "program": "our DFT code", "known_error": "In our tests on over 100 crystals, our DFT code's and VASP's mean charges of an element differed by 0.01 e in the median, and by about 0.3 e at most, in perchlorates, where our DFT code's match a calculation with all the electrons."}, "notes": ["A Bader charge is not an oxidation state: in a salt it's usually smaller, and in an alloy it also counts how the atoms share the space.", "Our own script averages the atoms' charges, and gives any maximum of the density on a bond between two like atoms of a non-metal or metalloid to those atoms.", "Electrons between the atoms, as in an electride, count as an atom's unless the density has a maximum there.", "The values leave out spin–orbit coupling."], "structure": {"cell": {"a": 4.548, "c": 4.262}, "sites": [["Sc", "1a", 0, 0, 0], ["Zr", "2e", 0, 0.5, 0.5], ["Ta", "1c", 0.5, 0.5, 0], ["O", "1b", 0, 0, 0.5]], "relaxed_in": "r²SCAN", "starting_structure": "a calculated one from the Alexandria database"}, "values": {"mean_charges_e": {"Sc": 1.4, "Zr": 0.95, "Ta": -1.77, "O": -1.53}, "mean_basin_volumes_Å3": {"Sc": 11.2, "Zr": 17.2, "Ta": 32.1, "O": 10.4}}, "ground_state": {"method": "r²SCAN", "program": "our DFT code", "energy_above_hull_meV_per_atom": 132, "magnetic_order": "none"}, "run_times": {"this_property": ["Our DFT code, r²SCAN single point with Bader charges (5 atoms, 972 k-points): 11 s on 4 vCPUs (AMD EPYC)."]}}